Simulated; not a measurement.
{"material": "amorphous Ta₇₄Bi₁₄Ti₁₂ oxide", "family": "optical oxide films and glasses", "design": {"base": "Ta", "second": "Bi", "second_percent": 14, "third": "Ti", "third_percent": 12, "fourth": null, "fourth_percent": 0}, "nominal_atomic_percent": {"Bi": 4.24, "O": 69.7, "Ta": 22.42, "Ti": 3.64}, "method": "One cell of this glass, which learned potentials quenched from the melt and DFT then relaxed. One cell's values scatter about the glass's. Springs kept the hot anions from pairing. So fast a quench leaves more disorder than a real glass has, and the composition may really crystallise or unmix. VASP then calculated the cells in r²SCAN+rVV10 at one k-point, without spin. A cell counts as relaxed if no force is over 0.15 eV/Å. A learned potential proposes how the ions follow a strain or a field, and directions in which it slides are pinned. That can leave one cell's modulus a fifth too high. The moduli are Voigt's averages, an upper bound. Neighbours are counted within 1.32 times the cation's usual distance to its three nearest anions, and their means are over the cations. The mean bond length averages each kind of bond's median. The formation energy is from the elements' crystals and molecules, whose runs had their own cutoff and k-meshes, with no correction. The electrons' responses are plain r²SCAN's. The spectrum is of independent electrons on a finer mesh, with the empty bands raised by HSE06's shift. Tauc's line is fitted where α is 30,000 to 200,000 per cm, and no gap is given where it ends well below the cells' lowest transitions. The index is at 633 nm, from ε∞ in a finite field, with that spectrum's dispersion.", "check_against_measurements": {"summary": "Against measurements on dense films and bulk glasses of oxides and oxynitrides, this method's mean error, and its root-mean-square error in a change, were: density 1% low and 5% (45 cases); Young's modulus 18% low and 21% (29 cases); index 1% high and 3% (34 cases); dielectric constant κ 3% low and 37% (76 cases); Tauc gap 13% low and 23% (31 cases, and 1 with no value). Over amorphous materials of all sorts, they were 1% high and 2% for 50 bond lengths, and 1% high and 13% for 53 coordination numbers. No formation energy or thermal conductivity was compared.", "properties": {"density": {"bar": "met", "least_change_taken_as_resolved": "12%"}, "Young's modulus": {"bar": "missed, with an error in a change of 21% (23% among films), against a bar of 11% and 64% for predicting no change", "least_change_taken_as_resolved": "26%"}, "refractive index": {"bar": "missed, with an error in a change of 4.1% among films, against a bar of 3.5% and 19% for predicting no change", "least_change_taken_as_resolved": "7%"}, "dielectric constant κ": {"bar": "missed, with an error in a change of 37% (45% among films), against a bar of 15% and 90% for predicting no change", "least_change_taken_as_resolved": "57%"}, "Tauc gap": {"bar": "missed, with an error in a change of 23%, against a bar of 9% and 39% for predicting no change", "least_change_taken_as_resolved": "26%"}, "mean bond length": {"bar": "missed, with an error in a change of 2.7% among films, against a bar of 2% and 22% for predicting no change", "least_change_taken_as_resolved": "4%"}, "mean coordination number": {"bar": "missed, with an error in a change of 13% (15% among films), against a bar of 10% and 69% for predicting no change", "least_change_taken_as_resolved": "17%"}}}, "atoms_in_the_cell": {"Bi": 4, "O": 67, "Ta": 22, "Ti": 3}, "density_g_per_cm3": 7.913, "youngs_modulus_gpa": 128.03, "mean_coordination": 6.172, "mean_bond_length_angstrom": 2.06, "formation_energy_ev_per_atom": -2.909, "bulk_modulus_gpa": 98.068, "shear_modulus_gpa": 49.918, "failures": [], "structure_from_the_learned_potential": {"cubic_cell_side_angstrom": 11.114, "positions_angstrom": {"Bi": [[4.844, 3.565, 1.19], [7.346, 1.288, 3.04], [6.32, 9.382, 7.619], [1.708, 10.879, 6.798]], "O": [[5.606, 1.534, 1.192], [5.593, 9.406, 5.527], [2.733, 6.097, 1.539], [8.871, 11.033, 1.654], [8.517, 3.756, 3.793], [5.13, 3.304, 9.983], [10.878, 9.658, 4.431], [8.927, 1.398, 8.533], [0.642, 1.962, 5.685], [1.836, 6.022, 5.665], [9.348, 10.054, 10.089], [9.752, 1.446, 3.493], [7.859, 5.895, 2.618], [8.336, 9.346, 4.468], [6.542, 1.739, 5.304], [4.088, 6.942, 6.118], [2.263, 6.372, 8.309], [10.706, 4.591, 2.12], [9.043, 5.937, 5.407], [10.854, 3.528, 9.311], [8.914, 1.061, 5.858], [5.258, 6.916, 1.015], [10.082, 8.382, 1.297], [0.078, 8.083, 9.57], [0.7, 1.096, 8.586], [0.362, 6.08, 0.21], [0.319, 10.576, 1.908], [3.532, 1.807, 4.536], [9.055, 2.476, 1.278], [5.642, 2.689, 7.487], [2.857, 7.939, 10.693], [6.815, 10.099, 11.065], [8.15, 8.746, 7.014], [10.983, 5.064, 7.061], [10.808, 0.973, 10.805], [2.046, 4.074, 10.75], [4.949, 0.484, 9.641], [1.086, 1.616, 3.122], [2.296, 3.94, 2.809], [4.093, 9.778, 0.909], [6.279, 4.501, 5.493], [9.465, 5.968, 8.981], [7.367, 8.301, 1.91], [3.044, 3.614, 8.02], [3.512, 0.848, 7.288], [8.189, 7.71, 10.767], [2.3, 9.355, 8.199], [4.551, 8.251, 3.188], [11.095, 7.056, 3.666], [7.79, 3.709, 8.431], [9.069, 3.371, 6.498], [6.586, 7.132, 4.504], [10.694, 7.721, 6.28], [6.76, 4.401, 1.101], [0.709, 2.654, 0.973], [6.224, 10.58, 2.998], [8.907, 5.477, 0.393], [4.995, 5.411, 7.785], [6.541, 5.837, 10.067], [3.445, 4.058, 5.507], [1.99, 8.499, 2.378], [0.117, 4.101, 4.594], [10.419, 10.329, 7.37], [2.62, 9.418, 5.284], [2.776, 1.718, 10.04], [6.869, 0.216, 7.547], [5.491, 3.224, 3.3]], "Ta": [[3.196, 5.362, 7.022], [6.129, 4.464, 8.91], [4.001, 2.044, 8.584], [1.378, 4.745, 1.218], [0.032, 5.984, 5.328], [7.548, 5.485, 4.511], [10.728, 1.167, 1.784], [7.068, 6.443, 0.787], [9.707, 9.229, 6.012], [3.515, 7.842, 1.333], [7.633, 1.871, 7.13], [10.019, 6.888, 10.475], [5.083, 2.975, 5.072], [8.593, 9.549, 0.566], [1.934, 2.781, 4.253], [10.044, 2.482, 5.09], [5.265, 11.037, 0.236], [6.784, 8.882, 3.627], [0.202, 8.778, 2.8], [0.984, 2.37, 10.156], [8.935, 4.221, 1.878], [4.069, 8.396, 5.012]], "Ti": [[9.779, 4.357, 8.118], [1.855, 7.95, 9.16], [10.194, 0.269, 9.013]]}}, "structure_relaxed_by_dft": {"cubic_cell_side_angstrom": 10.818, "positions_angstrom": {"Bi": [[4.678, 3.418, 0.835], [7.213, 0.901, 3.065], [5.26, 9.336, 7.276], [2.015, 0.139, 6.658]], "O": [[5.536, 1.541, 1.3], [4.885, 9.106, 5.034], [2.549, 5.911, 1.422], [8.605, 10.631, 1.533], [8.547, 3.49, 3.746], [5.227, 3.077, 9.566], [10.102, 9.368, 4.019], [9.18, 1.072, 8.318], [0.937, 2.042, 5.598], [1.698, 6.746, 5.146], [8.686, 9.786, 9.695], [9.398, 1.053, 3.386], [7.59, 5.612, 2.635], [7.561, 9.761, 4.219], [6.574, 1.915, 5.468], [3.899, 7.054, 6.065], [1.808, 6.798, 8.102], [10.515, 4.36, 1.891], [8.82, 5.424, 5.447], [0.263, 2.999, 8.895], [9.007, 0.838, 5.707], [5.021, 6.67, 0.748], [9.81, 8.145, 1.037], [10.77, 8.359, 9.304], [1.349, 10.739, 8.965], [0.503, 5.85, 10.702], [0.549, 10.315, 1.881], [3.642, 2.024, 4.453], [8.828, 2.327, 1.207], [4.851, 2.914, 7.211], [2.76, 7.945, 10.329], [6.239, 9.722, 0.045], [7.624, 9.45, 6.79], [0.704, 5.0, 6.804], [10.615, 0.765, 10.492], [2.349, 3.742, 10.322], [4.522, 10.5, 9.406], [0.624, 2.011, 3.227], [2.47, 3.76, 2.544], [3.461, 9.583, 1.268], [6.126, 4.768, 6.179], [9.546, 5.664, 8.564], [7.062, 7.914, 1.848], [2.657, 1.959, 8.228], [4.278, 0.399, 6.886], [7.912, 7.447, 10.264], [2.891, 9.084, 7.546], [4.37, 7.703, 3.06], [10.417, 6.795, 3.397], [7.504, 3.409, 8.039], [9.4, 3.116, 6.457], [6.684, 7.038, 4.568], [9.872, 7.7, 5.948], [6.724, 4.212, 0.911], [0.937, 2.401, 0.862], [5.654, 10.152, 2.462], [8.798, 5.462, 0.398], [4.054, 5.214, 8.003], [6.375, 5.605, 9.554], [3.096, 4.267, 5.479], [1.929, 8.02, 2.728], [0.324, 4.23, 4.465], [10.516, 9.997, 7.074], [2.217, 9.624, 4.829], [3.411, 1.402, 10.633], [6.409, 0.946, 8.109], [5.737, 4.012, 3.827]], "Ta": [[2.725, 5.765, 6.816], [5.861, 4.435, 8.209], [4.472, 1.455, 8.615], [1.402, 4.445, 0.962], [10.599, 6.14, 5.114], [7.193, 5.242, 4.525], [10.437, 1.128, 1.674], [6.887, 6.197, 0.628], [9.162, 9.517, 5.793], [3.396, 7.558, 1.255], [7.857, 1.713, 7.191], [9.861, 6.768, 10.044], [5.034, 3.02, 5.306], [7.976, 9.206, 0.489], [2.003, 3.129, 4.248], [10.017, 2.332, 4.719], [4.714, 10.734, 0.587], [6.158, 8.65, 3.586], [0.073, 8.562, 2.57], [1.473, 1.813, 9.848], [8.675, 4.079, 1.825], [3.099, 8.081, 4.557]], "Ti": [[10.265, 4.142, 7.765], [1.837, 8.425, 8.864], [10.173, 10.467, 8.938]]}}, "run_times": ["melt and quench on the learned potential PET-MAD-S 1.6 (with VASP's single points, to correct its pressure), 6 runs (96 to 102 atoms): 7,610 to 13,563 s each on 4 vCPUs (AMD EPYC).", "r²SCAN+rVV10 relaxation in VASP, 6 runs (96 to 102 atoms): 1,304 to 4,322 s each on 16 vCPUs (AMD EPYC).", "r²SCAN response to a field in VASP, 4 runs (99 to 102 atoms): 1,318 to 4,580 s each on 16 vCPUs (AMD EPYC, Intel Xeon).", "r²SCAN response to a field in VASP (again, by damped steps, as the Born charges had missed their sum rule), 3 runs (99 atoms): 2,343 to 7,143 s each on 16 vCPUs (AMD EPYC, Intel Xeon).", "r²SCAN+rVV10 force constants in VASP, 4 runs (99 to 102 atoms): 626 to 1,201 s each on 16 vCPUs (AMD EPYC).", "r²SCAN+rVV10 elastic constants in VASP, 6 runs (96 to 102 atoms): 932 to 1,418 s each on 16 vCPUs (AMD EPYC, Intel Xeon).", "HSE06 levels in VASP, 4 runs (99 to 102 atoms): 244 to 375 s each on 16 vCPUs (AMD EPYC).", "r²SCAN optical spectrum in VASP, 4 runs (99 to 102 atoms): 758 to 1,109 s each on 16 vCPUs (AMD EPYC)."]}